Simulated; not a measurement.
{"formula": "Ag3AuO2", "space_group": "R-3m", "property": "infrared spectrum", "method": {"name": "r²SCAN, from the harmonic vibrations at Γ and the Born charges", "program": "dft", "known_error": "In our tests of r²SCAN on 200 measured infrared and Raman lines of 41 crystals, half of the frequencies were within 1.6% and nine in ten within 7%, soft ones worst, but no intensity was compared with a measurement."}, "notes": ["Only a few kinds of bond are examined in naming a mode's motion, so it may also stretch others.", "The lines are at their harmonic, transverse frequencies. Stability away from Γ wasn't calculated. Intensities are areas, averaged over directions and for a mole of the formula as it's written. A relative one has the largest as 100, and is null where symmetry forbids the line. Brackets give the direction of the field that is absorbed. Only the main shares of the kinetic energy are given.", "The values leave out spin–orbit coupling.", "The remaining notes are on the crystal's structure and ground state.", "r²SCAN puts Cu's and Ag's filled d levels too high, so such a compound's gap is typically 0.8 to 1.5 eV too narrow, and can close."], "structure": {"cell": {"a": 7.059, "c": 7.408}, "sites": [["Ag", "9d", 0.5, 0, 0.5], ["Au", "3b", 0, 0, 0.5], ["O", "6c", 0, 0, 0.2296]], "relaxed_in": "r²SCAN", "starting_structure": "a calculated one, made by putting other elements into a structure from the Materials Project or the Crystallography Open Database and relaxing it with the learned potential PET-OMat"}, "values": {"infrared_active_lines": 7, "strongest_line_cm-1": 551, "its_intensity_km_per_mol": 711, "total_intensity_km_per_mol": 1252, "highest_polar_longitudinal_frequency_cm-1": 591, "lines": [{"frequency_cm-1": 40, "symmetry": "A1u", "relative_intensity": null, "raman_active": false, "kinetic_energy": "Ag 100%"}, {"frequency_cm-1": 48, "symmetry": "Eu (⊥ c)", "relative_intensity": 2, "raman_active": false, "kinetic_energy": "Ag 68%, Au 32%"}, {"frequency_cm-1": 68, "symmetry": "Eu (⊥ c)", "relative_intensity": 0, "raman_active": false, "kinetic_energy": "Ag 97%"}, {"frequency_cm-1": 76, "symmetry": "A2u (∥ c)", "relative_intensity": 2, "raman_active": false, "kinetic_energy": "Ag 50%, Au 45%"}, {"frequency_cm-1": 118, "symmetry": "Eu (⊥ c)", "relative_intensity": 0, "raman_active": false, "kinetic_energy": "Ag 63%, Au 30%"}, {"frequency_cm-1": 238, "symmetry": "A2u (∥ c)", "relative_intensity": 0, "raman_active": false, "kinetic_energy": "Ag 91%"}, {"frequency_cm-1": 403, "symmetry": "Eg", "relative_intensity": null, "raman_active": true, "kinetic_energy": "O 100%", "motion": "stretches Ag–O"}, {"frequency_cm-1": 538, "symmetry": "A1g", "relative_intensity": null, "raman_active": true, "kinetic_energy": "O 100%", "motion": "stretches Au–O"}, {"frequency_cm-1": 544, "symmetry": "Eu (⊥ c)", "relative_intensity": 71, "raman_active": false, "kinetic_energy": "O 87%", "motion": "stretches Ag–O"}, {"frequency_cm-1": 551, "symmetry": "A2u (∥ c)", "relative_intensity": 100, "raman_active": false, "kinetic_energy": "O 88%", "motion": "stretches Au–O"}]}, "ground_state": {"method": "r²SCAN", "program": "dft", "energy_above_hull_meV_per_atom": 21, "magnetic_order": "none"}, "notes_on_the_results": {"notes": ["By symmetry, the optical modes are A1g + Eg, seen in Raman spectra alone; 3A2u + 4Eu, seen in infrared spectra alone; and A1u, seen in neither.", "The Born charges, as means over directions and each element's atoms, are 1.00 for Ag, 0.34 for Au and −1.66 for O. A line's dipole needn't follow from the mean Born charges, since their principal values run from 0.51 to 1.88 for Ag, from −0.83 to 2.68 for Au and from −2.35 to −1.32 for O."]}, "run_times": {"this_property": ["r²SCAN DFPT Γ-point phonons, permittivity and Born charges with their ground state (6 atoms, 500 k-points, 10×10×10 k-mesh for the density and further k-points of its own for the field's response): 1.9 min on 16 vCPUs (Intel Xeon)."]}}